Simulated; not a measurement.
{"material": "amorphous SiO₂/largely crystalline HfO₂ with an oxide layer of Zr, at 3.6×10¹⁴ cations/cm²", "family": "thinner and thicker dipole layers between amorphous silica and largely crystalline hafnia", "design": {"dopant": "Zr", "codopant": null, "share": 50, "cations": 4}, "added_cations_1e14_per_cm2": {"Zr": 3.63}, "method": "Learned potentials made this structure. NEP89 quenched the two films, and PET-MAD relaxed them, and then, with every mass set to 25 u, melted the middle of the stack at 5000 K, held it at 3200 K for 4.5 ps, cooled it to 1400 K in 9 ps and then to 100 K, and relaxed it. r²SCAN at 500 eV (PAW, Γ point, dipole correction) then relaxed it for up to 12 steps, towards 0.12 eV/Å. Atoms tagged 0 stayed where the potentials put them, and those tagged 2 moved as one body. The undoped stacks' and crystalline oxides' values were calculated beforehand in the DFT code, with the same PAW files. A threshold shift is the vacuum step of a blank, which is the same stack with a layer of HfO₂, less this stack's. The blank's layer has as many cations as this one. What HSE06 adds to the blank is taken from a blank with eight. No cell was tested for whether bonds still join the silica to the hafnia.", "check_against_measurements": "At this dose the method failed its check. With La, Al and Y, mean shifts from the blank were 0.165 V off, where predicting no shift gives 0.166, though the three came out in the measured order. From the stack with no layer, which wasn't the check's zero, they were 0.05 V off. The measured values were interpolated or scaled from other doses, and the other elements and quantities are unchecked at this one. No measured shift was compared for Zr.", "limits": "There is no silicon channel, gate metal or fixed charge, and the layer was put at the interface by hand. The potentials have no explicit long-range electrostatics. PET-MAD's energies favour large dipoles more than r²SCAN's do, so it probably exaggerates differences between layers. The slab's free faces can set its gap. The melt's height is fixed by an assumed volume for each oxide, which the added thickness mostly repeats.", "note": "This is one small glass. Its step scatters from glass to glass by 0.6 to 1.2 V, depending on the layer, so only the mean of many is a prediction. A state's shares are as the DFT code divides it among the atoms, and another division would give other shares.", "zero_of_the_shifts": "The blank only adds HfO₂ to HfO₂, which should shift nothing, yet its vacuum step lies 0.21 ± 0.05 V from that of the stack with no layer, for an unknown cause. So the zero of these shifts is unsure by about that much, and those from the blank were mostly more negative than the measured ones. This layer's mean shift is negative from the blank and positive from the stack with no layer, so the calculation doesn't show which way it moves a threshold.", "threshold_shift_of_all_cells_V": {"mean": -0.005, "standard_error": 0.066, "cells": 126, "mean_from_the_stack_with_no_layer": 0.207}, "r2SCAN": {"vacuum_step_hafnia_less_silica_eV": -0.738, "slab_gap_eV": 4.353, "highest_filled_state_shares": {"O": 0.95, "Si": 0.01, "Hf": 0.04, "Zr": 0.0}, "lowest_empty_state_shares": {"O": 0.29, "Si": 0.02, "Hf": 0.02, "Zr": 0.68}, "threshold_shift_V": -1.144, "largest_force_left_eV_per_angstrom": 0.346, "dopants": {"Zr": {"effective_coordination_number": 5.04, "oxygen_bond_angstrom": 2.077, "share_of_its_oxygens_on_Si": 0.84, "share_of_its_oxygens_on_Hf": 0.42}}, "Si_O_Si_bridges": 39, "oxygens_on_one_Si": 18, "O_O_bonds": 0}, "structure_from_the_learned_potentials": {"cell_angstrom": [10.5, 10.5, 28.0], "elements": "O O Si O O O O Si O O O Si O O O Si O Si Si O O O O O O O Si O Si Si O O O Si O O Si O Si O Si O O O O Si O O Si O Si O O O O Si O O Si O O Si Si O O Si Si O Si Si O O O Hf O Hf O Hf Hf Hf Hf Hf O O O O O Hf O O O O O O O Hf O Hf O Hf O Hf O O Hf O Hf O Hf O O O Hf O O O O Hf O O O O O Hf O Hf Hf O O O Hf O Hf O O O O Hf O Hf O O O O Zr Zr O O O Zr O O Zr O O O", "tags": "011101100111100111110100110110010101000001100110000011000111101100001101111222121222221211121211222122211122121111222122121211211211111122222121111111111111", "positions_angstrom": [[8.967, 6.445, 8.35], [9.644, 8.476, 14.114], [0.469, 2.065, 10.758], [5.236, 8.028, 11.786], [9.405, 0.626, 8.237], [0.351, 3.24, 14.896], [9.312, 5.128, 10.615], [9.169, 3.607, 6.482], [5.308, 5.463, 5.523], [5.826, 2.532, 11.199], [0.464, 6.852, 11.857], [9.849, 5.762, 12.061], [5.099, 6.889, 9.725], [7.286, 8.563, 8.114], [1.901, 3.538, 7.764], [2.758, 10.016, 15.445], [8.827, 10.47, 10.765], [2.013, 4.305, 9.164], [10.291, 9.764, 10.563], [3.253, 9.402, 10.021], [4.008, 9.13, 7.603], [3.582, 4.764, 9.392], [6.119, 5.39, 7.955], [0.86, 5.498, 9.024], [5.264, 0.015, 11.387], [6.289, 5.534, 11.681], [3.455, 10.267, 8.599], [8.614, 3.138, 13.11], [4.152, 9.319, 11.386], [6.698, 5.622, 6.404], [3.082, 10.198, 5.441], [9.443, 2.39, 10.208], [2.336, 0.606, 7.775], [8.336, 7.511, 14.206], [7.866, 4.524, 6.056], [0.768, 0.581, 10.145], [9.377, 0.523, 6.61], [7.292, 7.122, 6.048], [1.704, 3.716, 6.161], [3.676, 7.601, 5.308], [1.979, 0.696, 6.18], [1.348, 9.39, 14.95], [0.259, 4.624, 12.892], [3.804, 6.419, 7.488], [4.608, 0.813, 9.121], [5.276, 4.55, 15.204], [7.052, 1.222, 9.422], [8.884, 2.026, 6.157], [8.414, 7.812, 9.025], [9.402, 3.874, 8.067], [4.685, 5.792, 8.679], [0.396, 0.261, 6.032], [1.532, 3.215, 10.284], [0.546, 9.356, 11.879], [2.661, 4.949, 5.598], [9.754, 5.168, 8.972], [0.123, 4.007, 5.799], [0.432, 2.078, 12.393], [8.638, 1.096, 9.609], [5.324, 5.976, 14.547], [7.586, 7.501, 10.412], [7.172, 8.71, 6.48], [10.207, 3.139, 13.401], [6.024, 3.537, 14.177], [8.358, 9.813, 6.111], [4.127, 9.036, 5.987], [3.829, 6.07, 5.905], [2.122, 2.226, 5.604], [6.166, 6.946, 10.926], [5.67, 1.177, 10.299], [5.762, 9.239, 5.814], [9.816, 8.6, 9.463], [8.634, 6.232, 13.099], [7.384, 2.982, 17.404], [1.862, 2.051, 16.995], [3.841, 9.409, 21.158], [0.339, 5.528, 22.638], [2.088, 1.573, 22.261], [3.887, 8.364, 17.548], [7.336, 4.165, 21.168], [5.49, 5.695, 18.508], [2.089, 6.825, 22.266], [9.079, 5.575, 20.686], [7.341, 7.973, 22.692], [9.077, 0.324, 20.674], [0.339, 7.971, 22.688], [3.899, 9.661, 19.115], [0.338, 4.162, 21.163], [7.408, 9.591, 19.007], [0.546, 6.635, 14.928], [7.367, 1.618, 18.86], [5.592, 8.295, 20.877], [3.849, 1.613, 18.468], [2.088, 5.574, 20.682], [0.353, 4.492, 18.991], [10.496, 8.083, 16.285], [7.336, 2.72, 22.69], [7.338, 9.411, 21.158], [9.085, 3.049, 20.874], [9.027, 5.659, 18.595], [9.088, 8.295, 20.874], [0.337, 9.41, 21.159], [7.333, 0.278, 22.632], [3.39, 0.936, 15.048], [7.25, 8.352, 17.297], [0.395, 9.78, 19.013], [9.084, 1.574, 22.26], [5.587, 3.048, 20.876], [1.945, 0.676, 18.639], [5.59, 5.577, 20.684], [3.764, 4.494, 18.773], [3.904, 8.829, 15.332], [0.162, 3.143, 17.207], [5.756, 1.856, 16.836], [3.84, 0.275, 22.631], [2.09, 3.045, 20.871], [0.339, 2.718, 22.683], [9.149, 0.384, 18.51], [5.586, 0.325, 20.672], [3.839, 7.97, 22.688], [7.192, 4.325, 19.007], [2.089, 8.295, 20.874], [7.391, 6.866, 18.638], [5.59, 6.824, 22.27], [5.659, 9.631, 17.152], [3.774, 2.271, 16.483], [5.586, 1.571, 22.261], [10.306, 6.979, 17.966], [5.482, 7.14, 17.045], [0.33, 0.278, 22.63], [5.61, 0.538, 18.568], [9.027, 1.83, 16.921], [2.111, 5.789, 18.46], [9.07, 9.437, 16.999], [3.843, 6.925, 18.962], [0.212, 1.795, 18.798], [7.335, 5.528, 22.648], [9.087, 6.825, 22.27], [3.835, 2.717, 22.69], [3.839, 4.162, 21.165], [2.086, 0.322, 20.678], [3.713, 4.021, 15.349], [3.838, 5.527, 22.64], [2.523, 10.009, 17.06], [1.194, 8.11, 13.234], [4.735, 7.696, 13.892], [5.923, 4.484, 16.707], [3.258, 9.055, 12.706], [8.955, 4.371, 17.066], [1.714, 5.12, 14.756], [6.824, 8.079, 14.001], [1.549, 4.755, 16.74], [6.829, 3.747, 12.419], [2.834, 6.586, 13.753], [2.132, 7.377, 17.118], [8.428, 7.206, 15.861]]}, "structure_after_r2SCAN": {"cell_angstrom": [10.5, 10.5, 28.0], "elements": "O O Si O O O O Si O O O Si O O O Si O Si Si O O O O O O O Si O Si Si O O O Si O O Si O Si O Si O O O O Si O O Si O Si O O O O Si O O Si O O Si Si O O Si Si O Si Si O O O Hf O Hf O Hf Hf Hf Hf Hf O O O O O Hf O O O O O O O Hf O Hf O Hf O Hf O O Hf O Hf O Hf O O O Hf O O O O Hf O O O O O Hf O Hf Hf O O O Hf O Hf O O O O Hf O Hf O O O O Zr Zr O O O Zr O O Zr O O O", "tags": "011101100111100111110100110110010101000001100110000011000111101100001101111222121222221211121211222122211122121111222122121211211211111122222121111111111111", "positions_angstrom": [[8.967, 6.445, 8.35], [9.501, 8.238, 14.012], [0.499, 2.005, 10.666], [5.323, 7.933, 11.821], [9.405, 0.626, 8.237], [0.11, 2.98, 14.731], [9.241, 5.036, 10.547], [9.169, 3.607, 6.482], [5.308, 5.463, 5.523], [5.717, 2.502, 11.15], [0.319, 6.739, 11.805], [9.732, 5.627, 11.996], [5.088, 6.991, 9.637], [7.286, 8.563, 8.114], [1.901, 3.538, 7.764], [2.567, 9.98, 15.238], [8.887, 10.448, 10.77], [2.014, 4.308, 9.164], [10.33, 9.725, 10.507], [3.274, 9.375, 10.005], [4.008, 9.13, 7.603], [3.579, 4.782, 9.401], [6.119, 5.39, 7.955], [0.86, 5.498, 9.024], [5.277, -0.077, 11.368], [6.271, 5.409, 11.324], [3.455, 10.267, 8.599], [8.476, 3.018, 12.88], [4.19, 9.208, 11.352], [6.698, 5.622, 6.404], [3.082, 10.198, 5.441], [9.482, 2.358, 10.139], [2.336, 0.606, 7.775], [8.265, 7.216, 14.179], [7.866, 4.524, 6.056], [0.82, 0.522, 10.072], [9.377, 0.523, 6.61], [7.292, 7.122, 6.048], [1.704, 3.716, 6.161], [3.676, 7.601, 5.308], [1.979, 0.696, 6.18], [1.15, 9.333, 14.713], [0.137, 4.456, 12.777], [3.804, 6.419, 7.488], [4.608, 0.813, 9.121], [5.095, 4.238, 14.816], [7.058, 1.168, 9.476], [8.884, 2.026, 6.157], [8.414, 7.812, 9.025], [9.402, 3.874, 8.067], [4.685, 5.792, 8.679], [0.396, 0.261, 6.032], [1.556, 3.189, 10.267], [0.59, 9.243, 11.787], [2.661, 4.949, 5.598], [9.754, 5.168, 8.972], [0.123, 4.007, 5.799], [0.395, 1.937, 12.289], [8.645, 1.064, 9.616], [5.386, 5.501, 13.86], [7.604, 7.522, 10.413], [7.172, 8.71, 6.48], [10.046, 2.95, 13.228], [5.865, 3.04, 14.039], [8.358, 9.813, 6.111], [4.127, 9.036, 5.987], [3.829, 6.07, 5.905], [2.122, 2.226, 5.604], [6.174, 6.909, 10.825], [5.655, 1.122, 10.31], [5.762, 9.239, 5.814], [9.822, 8.6, 9.394], [8.454, 6.006, 13.003], [7.106, 2.65, 17.07], [1.604, 1.845, 16.842], [3.552, 9.002, 20.786], [0.051, 5.121, 22.266], [1.8, 1.166, 21.889], [3.613, 8.075, 17.19], [7.048, 3.758, 20.796], [5.224, 5.386, 18.073], [1.801, 6.418, 21.894], [8.791, 5.168, 20.314], [7.053, 7.566, 22.321], [8.788, -0.083, 20.303], [0.05, 7.564, 22.317], [3.718, 9.246, 18.776], [0.05, 3.755, 20.791], [7.101, 9.214, 18.62], [0.517, 6.487, 14.716], [7.098, 1.27, 18.526], [5.303, 7.888, 20.505], [3.535, 1.266, 18.365], [1.799, 5.167, 20.311], [0.041, 4.129, 18.635], [10.379, 7.868, 16.14], [7.048, 2.313, 22.318], [7.05, 9.004, 20.786], [8.797, 2.642, 20.502], [8.727, 5.368, 18.217], [8.799, 7.888, 20.502], [0.049, 9.003, 20.788], [7.045, -0.129, 22.26], [3.201, 0.913, 15.036], [6.968, 8.064, 16.812], [0.101, 9.398, 18.605], [8.796, 1.167, 21.888], [5.298, 2.641, 20.505], [1.604, 0.394, 18.339], [5.302, 5.17, 20.312], [3.525, 4.034, 18.124], [3.622, 8.672, 15.087], [-0.151, 2.824, 16.896], [5.383, 1.652, 16.682], [3.552, -0.132, 22.259], [1.802, 2.638, 20.499], [0.05, 2.311, 22.312], [8.824, 0.044, 18.157], [5.297, -0.082, 20.301], [3.551, 7.562, 22.316], [6.912, 3.993, 18.648], [1.8, 7.888, 20.502], [7.05, 6.535, 18.153], [5.302, 6.417, 21.899], [5.4, 9.344, 16.765], [3.492, 2.416, 16.648], [5.298, 1.164, 21.889], [10.221, 6.611, 17.833], [5.123, 6.814, 16.485], [0.042, -0.13, 22.259], [5.321, 0.199, 18.231], [8.727, 1.509, 16.567], [1.697, 5.57, 18.109], [8.781, 9.125, 16.654], [3.564, 6.504, 18.531], [-0.156, 1.44, 18.484], [7.047, 5.121, 22.276], [8.799, 6.418, 21.898], [3.547, 2.31, 22.318], [3.55, 3.754, 20.793], [1.797, -0.085, 20.306], [3.503, 3.92, 15.021], [3.55, 5.12, 22.268], [2.26, 9.737, 16.829], [1.174, 7.968, 13.142], [4.613, 7.422, 13.862], [5.705, 4.235, 16.339], [3.255, 8.818, 12.605], [8.668, 4.068, 16.728], [1.59, 4.892, 14.499], [6.736, 7.83, 14.32], [1.319, 4.485, 16.444], [6.673, 3.732, 12.368], [2.802, 6.376, 13.623], [1.834, 7.172, 16.811], [8.472, 6.748, 15.768]]}, "run_times": ["melt and quench of 2 cells with the learned potential PET-MAD, 64 runs (156 atoms): 1,876 to 5,556 s each on 4 vCPUs (AMD EPYC, Intel Xeon).", "r²SCAN relaxation, 128 runs (156 atoms): 100 to 693 s each on 16 vCPUs (AMD EPYC, Intel Xeon).", "HSE06 single point, 4 runs (156 atoms): 367 to 879 s each on 16 vCPUs (AMD EPYC, Intel Xeon)."]}